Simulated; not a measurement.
{"formula": "V5WAl2", "space_group": "Pbam", "property": "plasma frequency and Fermi velocity", "method": {"name": "r²SCAN", "program": "The DFT code and BoltzTraP2 26.3.1", "known_error": "In our tests on 28 metals, its plasma frequencies missed the measured ones by 13% in the median and were mostly too high, most of all in the magnets Fe and FeSn, at 1.7 and 2.6 times the measured."}, "notes": ["BoltzTraP2 interpolated the bands from 7506 irreducible k-points. The sums over the Fermi surface are at 300 K, without spin–orbit coupling. The plasma frequency is Drude's, unscreened. All electrons are taken to have one mean free path λ, which isn't calculated. Correlations that make electrons heavier are left out.", "These are the figures of the magnetic order that is given, and can change much with that order.", "The remaining notes are on the crystal's structure and ground state.", "r²SCAN can give a metal moments that are too large, or that the real one lacks, and can choose the wrong order."], "caution": "The crystal's structure or ground state is in some doubt; see the notes after the results.", "structure": {"cell": {"a": 5.214, "b": 10.238, "c": 4.193}, "sites": [["V", "2a", 0, 0, 0], ["V", "4g", 0.1071, 0.2467, 0], ["V", "4h", 0.1789, 0.633, 0.5], ["W", "2c", 0, 0.5, 0], ["Al", "4h", 0.1841, 0.884, 0.5]], "relaxed_in": "r²SCAN", "starting_structure": "a calculated one from the Alexandria database"}, "values": {"plasma_frequency_eV": 2.55, "rms_fermi_velocity_1e5_m_per_s": 2.22, "resistivity_times_mean_free_path_1e-16_ohm_m2": 18.4, "lowest_plasma_frequency_eV": 2.46, "highest_plasma_frequency_eV": 2.64, "resistivity_times_mean_free_path_along_best_axis_1e-16_ohm_m2": 17.8, "resistivity_times_mean_free_path_along_worst_axis_1e-16_ohm_m2": 19.4, "spin_polarisation_of_current_percent": 0}, "ground_state": {"method": "r²SCAN", "program": "dft", "energy_above_hull_meV_per_atom": 89, "magnetic_order": "ferromagnetic", "kind_of_order_is_decided_in_this_method": false}, "notes_on_the_results": {"notes": ["The plasma frequency is 2.64 eV along a, 2.54 along c and 2.46 along b, with a root mean square of 2.55.", "The resistivity times λ is 17.8 × 10⁻¹⁶ Ω m² along c, 17.9 along a and 19.4 along b, with a harmonic mean of 18.4.", "The mean plasma frequency is 1.80 eV for the majority spin and 1.80 eV for the minority spin, which add in squares. In these sums the two spins have 0.33 and 0.37 states per eV and atom, with root-mean-square velocities of 2.28 and 2.17 × 10⁵ m/s. With one relaxation time, the current's spin polarisation is 0%.", "The remaining notes are on the crystal's structure and ground state.", "The magnetic order is undecided, since the lowest states are too close to rank with confidence."]}, "run_times": {"this_property": ["r²SCAN single point with band energies, 32 runs (16 atoms, 384 k-points, spin-polarised): from 40 s (bands at 72 k-points) to 2.1 min (bands at 500 k-points) on 16 vCPUs, summing to 43 min.", "BoltzTraP2, band interpolation and Boltzmann transport, 5 runs (16 atoms, 23 bands): from 5 s (72 irreducible k-points) to 52 s (2,800 irreducible k-points) on 4 vCPUs (AMD EPYC), summing to 80 s.", "BoltzTraP2, band interpolation and Boltzmann transport (16 atoms, 23 bands, 7,506 irreducible k-points): 3.3 min on 32 vCPUs (AMD EPYC).", "Together these used 13 vCPU-hours."]}}